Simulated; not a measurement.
{"formula": "NiAsS", "space_group": "P2_13", "property": "electron–phonon coupling and superconductivity", "method": {"name": "An attempt at harmonic phonons and their coupling to the electrons by linear response in r²SCAN, without spin–orbit coupling, and then at the isotropic Eliashberg equations, with an assumed μ* of 0.13, the conventional value (arXiv:cond-mat/9604124), which we take at the phonons' root mean square energy", "program": "dft", "known_error": "In our tests on 39 superconductors it gave 0.3 to 5.5 times the measured transition temperature, and typically 1.3 times, on 20 its λ was typically 1.5 times the value inferred from experiment, and a few metals that hardly superconduct, or don't, got transitions of up to 12 K."}, "caution": "Some of these results are doubtful; see the notes after them.", "values": {"electron_phonon_coupling_lambda": null, "superconducting_temperature_K": null}, "structure": {"cell": {"a": 5.676}, "sites": [["Ni", "4a", 0.2553, 0.2553, 0.2553], ["As", "4a", 0.6311, 0.6311, 0.6311], ["S", "4a", 0.8649, 0.8649, 0.8649]], "relaxed_in": "r²SCAN", "starting_structure": "a measured one from the Crystallography Open Database"}, "ground_state": {"method": "r²SCAN", "program": "dft", "energy_above_hull_meV_per_atom": 0, "magnetic_order": "ferromagnetic", "kind_of_order_is_decided_in_this_method": false}, "notes_on_the_results": {"notes": ["No value is given. The ground state has moments, which a run in PBEsol didn't keep, and this calculation is of the crystal without them.", "The run's numbers follow all the same. They may be far off.", "The DFT code relaxed the crystal again in r²SCAN, where its volume is 0.1% smaller. Linear response gave its harmonic phonons and their coupling to the electrons, on a mesh that stands for a supercell 11 Å wide. The electrons' smearing of 0.4 eV, with which the phonons were calculated, can hide a weak charge-density wave. For the sums over the Fermi surface, the phonons and their coupling were interpolated onto a much denser mesh.", "Coupling: λ = 0.32, with 0.65 states per eV per atom at r²SCAN's Fermi level. The density of states is averaged over much less than 0.1 eV, and a mean over that range differs from it. The phonons that couple have a logarithmic mean of 25.5 meV and a root mean square of 29.4 meV, so λ⟨ω²⟩ = 275 meV². That product goes inversely as the mass of the atoms that move, so it weighs light atoms most, and compares the strength of scattering only between crystals of like masses. The highest phonon is 42.9 meV.", "Phonons under 27.7 meV give half of λ. By wavevector, the 46% of the zone that couples most strongly gives half. The three lowest of the 36 branches give 11%. By the atoms that move, Ni gives 0.10, As gives 0.10 and S gives 0.12.", "Transition: the isotropic Eliashberg equations give none down to 0.1 K with an assumed repulsion of μ* = 0.13, and 0.22 K with 0.10.", "The coupling makes the electrons 1 + λ = 1.32 times as heavy, and with that their heat capacity over the temperature is γ = 6.06 mJ/(mol K²) per formula unit. The bands alone give a plasma energy of E = 2.9 eV and a Fermi speed of v = 0.28 × 10⁶ m/s, in the mean over directions. With no isotropic transition, no gap, penetration depth or coherence length is given.", "With an eighth of the points on the mesh for the Fermi surface, λ comes out 9% lower. That is usually mostly the coarser mesh's own error, and no error bar. The full mesh's density of states is within 3% of the converged one. The phonons' own mesh wasn't refined.", "The remaining notes are on the crystal's structure and ground state.", "The magnetic order is undecided, since the lowest states are too close to rank with confidence. DFT often gives a metal weak moments that the real one lacks, so this one's may not be real."]}, "run_times": {"this_property": ["r²SCAN single point, 2 runs (12 atoms): 9 s (54 k-points) and 20 s (432 k-points) on 4 vCPUs (AMD EPYC).", "r²SCAN relaxation (12 atoms, 250 k-points, 4 steps): 9 s on 16 vCPUs (AMD EPYC).", "r²SCAN DFPT electron–phonon coupling with its ground state, Boltzmann resistivity and Eliashberg equations (12 atoms, 6×6×6 k-mesh, 2×2×2 q-mesh, 16×16×16 fine k- and q-mesh): 54 min on 60 vCPUs (Intel Xeon).", "Together these used 54 vCPU-hours."]}}